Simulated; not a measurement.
{"material": "amorphous SiO₂/largely crystalline HfO₂ with an oxide layer of 75% Na and 25% Mo", "family": "dipole layers between amorphous silica and largely crystalline hafnia", "design": {"dopant": "Na", "codopant": "Mo", "share": 25}, "added_cations_1e14_per_cm2": {"Mo": 1.81, "Na": 5.44}, "method": "Learned potentials made this structure. NEP89 quenched the two films, and PET-MAD relaxed them, and then, with every mass set to 25 u, melted the middle of the stack at 5000 K, held it at 3200 K for 4.5 ps, cooled it to 1400 K in 9 ps and then to 100 K, and relaxed it. r²SCAN at 500 eV (PAW, Γ point, dipole correction) then relaxed it for up to 12 steps, towards 0.12 eV/Å. Atoms tagged 0 stayed where the potentials put them, and those tagged 2 moved as one body. The undoped stacks' and crystalline oxides' values were calculated beforehand in the DFT code, with the same PAW files. A threshold shift is the vacuum step of a blank, which is the same stack with a layer of HfO₂, less this stack's.", "check_against_measurements": "This method missed its check: for six elements, differences between mean shifts were 0.32 V off, where 0.25 was allowed and predicting no change gives 0.44. That supports a large change's direction, and not its size. The other quantities are unchecked. No measured shift was compared for Mo. No measured shift was compared for Na.", "limits": "There is no silicon channel, gate metal or fixed charge, and the layer was put at the interface by hand. The potentials have no explicit long-range electrostatics. PET-MAD's energies favour large dipoles more than r²SCAN's do, so it probably exaggerates differences between layers. The slab's free faces can set its gap. The melt's height is fixed by an assumed volume for each oxide, which the added thickness mostly repeats.", "note": "This is one small glass. Its step scatters from glass to glass by 0.6 to 1.2 V, depending on the layer, so only the mean of many is a prediction. A state's shares are as the DFT code divides it among the atoms, and another division would give other shares.", "zero_of_the_shifts": "The blank only adds HfO₂ to HfO₂, which should shift nothing, yet its vacuum step lies 0.26 ± 0.05 V from that of the stack with no layer, for an unknown cause. So the zero of these shifts is unsure by about that much, and those from the blank were mostly more negative than the measured ones.", "threshold_shift_of_all_cells_V": {"mean": -1.388, "standard_error": 0.07, "cells": 127, "mean_from_the_stack_with_no_layer": -1.122}, "r2SCAN": {"vacuum_step_hafnia_less_silica_eV": 0.385, "slab_gap_eV": 2.725, "highest_filled_state_shares": {"O": 0.95, "Si": 0.0, "Hf": 0.05, "Mo": 0.0, "Na": 0.0}, "lowest_empty_state_shares": {"O": 0.41, "Si": 0.01, "Hf": 0.02, "Mo": 0.56, "Na": 0.0}, "threshold_shift_V": -2.162, "largest_force_left_eV_per_angstrom": 0.102, "dopants": {"Mo": {"effective_coordination_number": 3.89, "oxygen_bond_angstrom": 1.791, "share_of_its_oxygens_on_Si": 0.22, "share_of_its_oxygens_on_Hf": 0.33}, "Na": {"effective_coordination_number": 4.36, "oxygen_bond_angstrom": 2.341, "share_of_its_oxygens_on_Si": 0.44, "share_of_its_oxygens_on_Hf": 0.56}}, "Si_O_Si_bridges": 44, "oxygens_on_one_Si": 8, "O_O_bonds": 0}, "structure_from_the_learned_potentials": {"cell_angstrom": [10.5, 10.5, 29.0], "elements": "O O Si O Si Si Si O O O O Si O O O O O O O Si O Si O Si O Si Si O O Si O Si O O O O O Si O O Si O Si Si O O Si O O O O Si Si O O O Si O Si O O O O O O O O Si O Si Si O O O O O Hf O O Hf Hf Hf O O Hf O O O O O Hf O O Hf Hf Hf Hf O O O O O Hf O Hf O O O Hf O O O O O O O Hf Hf Hf Hf Hf O Hf Hf O O O O O O Hf O O Hf O O O Hf O O Hf O O O Mo O Na O Na Na O O O Na O Na O O O Mo Na", "tags": "10101110010010010110101010010010010000111011101000000100111001110110001011212111111121122221121212111121122121122222111111212111111121111221111111111111111111111", "positions_angstrom": [[3.94, 1.441, 9.903], [4.858, 1.587, 7.511], [4.892, 6.758, 9.366], [4.294, 5.002, 6.589], [0.459, 2.789, 11.321], [3.366, 2.084, 11.298], [5.393, 8.088, 14.848], [9.667, 4.363, 5.994], [8.791, 8.791, 8.137], [3.681, 1.41, 12.696], [9.619, 6.216, 7.657], [8.195, 3.984, 6.614], [3.854, 5.764, 10.093], [8.882, 0.385, 5.042], [7.023, 5.058, 6.258], [10.33, 3.492, 9.996], [2.601, 3.229, 5.778], [7.584, 0.597, 12.049], [7.904, 2.6, 10.435], [2.325, 1.642, 5.879], [1.044, 5.522, 14.496], [7.65, 1.052, 5.888], [3.813, 8.194, 14.763], [9.894, 7.629, 8.393], [6.01, 8.059, 13.269], [5.708, 5.776, 6.846], [1.197, 8.036, 6.118], [10.356, 6.235, 12.193], [0.794, 8.129, 7.715], [0.125, 5.529, 6.563], [5.667, 7.626, 10.517], [8.999, 10.402, 8.143], [2.305, 1.253, 7.482], [2.578, 5.71, 12.393], [0.942, 1.291, 5.136], [7.701, 0.554, 7.44], [5.988, 5.991, 8.434], [3.509, 1.893, 8.388], [0.731, 0.185, 14.249], [7.866, 7.093, 11.905], [3.888, 5.204, 11.583], [0.524, 9.231, 5.265], [6.217, 7.138, 11.982], [7.514, 0.768, 13.705], [8.36, 4.147, 12.706], [8.339, 3.732, 8.211], [1.028, 5.356, 12.922], [3.242, 3.494, 8.398], [4.696, 9.592, 6.954], [5.389, 7.23, 6.184], [7.774, 2.646, 5.835], [4.857, 0.524, 6.253], [4.173, 8.086, 6.862], [8.456, 5.253, 10.323], [3.883, 7.493, 8.356], [3.593, 0.827, 5.27], [8.766, 3.804, 9.725], [6.004, 1.042, 14.058], [9.164, 6.473, 11.115], [1.544, 5.079, 7.223], [6.196, 0.616, 5.355], [9.945, 1.628, 11.807], [1.818, 2.106, 10.877], [9.879, 7.412, 10.002], [0.556, 6.672, 5.497], [9.06, 0.344, 9.704], [0.782, 3.822, 12.488], [10.387, 0.167, 5.622], [2.803, 8.039, 6.001], [2.924, 4.26, 6.993], [8.616, 1.22, 10.98], [10.269, 0.291, 7.233], [4.938, 9.724, 20.758], [8.482, 0.946, 21.045], [6.06, 4.456, 22.134], [8.359, 2.109, 14.238], [1.785, 6.203, 23.111], [5.001, 6.219, 20.671], [8.102, 5.778, 14.818], [1.876, 6.09, 19.225], [6.689, 2.809, 17.528], [3.314, 0.782, 17.394], [3.201, 1.298, 19.343], [7.27, 9.428, 19.457], [9.47, 0.954, 22.888], [7.676, 6.136, 19.648], [0.51, 4.622, 19.778], [6.058, 0.956, 22.141], [8.256, 2.704, 23.235], [3.114, 7.954, 23.072], [6.948, 6.208, 21.516], [1.948, 9.864, 17.656], [6.038, 3.774, 14.135], [1.785, 9.7, 23.114], [4.01, 7.956, 21.193], [6.948, 2.705, 21.516], [1.542, 2.739, 19.374], [8.254, 6.198, 23.231], [0.342, 7.484, 19.392], [4.727, 9.919, 17.74], [2.933, 7.868, 19.334], [0.155, 2.809, 15.168], [9.472, 4.454, 22.876], [6.136, 4.738, 17.784], [1.529, 4.103, 15.955], [3.11, 0.952, 23.062], [0.033, 2.696, 22.172], [8.507, 8.014, 21.145], [6.948, 9.706, 21.519], [8.483, 4.352, 21.174], [2.539, 6.194, 21.261], [8.254, 9.7, 23.242], [0.032, 6.202, 22.175], [0.032, 9.7, 22.184], [6.058, 7.956, 22.143], [0.745, 4.449, 23.948], [4.058, 4.463, 21.24], [4.032, 0.983, 21.208], [6.61, 9.675, 17.48], [9.092, 4.458, 19.224], [4.358, 2.098, 14.617], [2.04, 5.617, 17.222], [9.47, 7.954, 22.884], [8.811, 7.797, 19.101], [3.112, 4.456, 23.06], [7.932, 3.717, 16.264], [9.973, 2.764, 18.5], [2.436, 9.686, 21.192], [7.644, 7.884, 17.379], [3.076, 4.393, 19.432], [7.325, 5.955, 16.795], [7.537, 2.822, 19.399], [0.745, 0.954, 23.958], [9.152, 0.993, 19.068], [4.024, 3.597, 11.499], [5.74, 6.684, 15.639], [2.505, 2.724, 21.275], [1.784, 2.701, 23.109], [0.744, 7.948, 23.956], [7.579, 0.927, 17.54], [1.267, 9.421, 19.416], [4.986, 2.219, 16.709], [2.085, 2.682, 17.4], [5.043, 2.713, 20.686], [7.764, 4.06, 14.318], [6.274, 9.237, 15.536], [3.209, 8.096, 16.979], [5.308, 5.754, 12.246], [6.247, 3.116, 11.829], [8.428, 8.037, 14.188], [9.179, 5.806, 17.73], [0.623, 0.927, 19.777], [3.206, 0.798, 15.375], [2.76, 9.853, 13.749], [3.222, 3.773, 15.019], [3.648, 5.964, 14.564], [10.061, 0.634, 16.708], [8.575, 10.263, 14.393], [9.762, 9.597, 18.793], [10.033, 1.085, 15.07], [4.027, 4.339, 17.467]]}, "structure_after_r2SCAN": {"cell_angstrom": [10.5, 10.5, 29.0], "elements": "O O Si O Si Si Si O O O O Si O O O O O O O Si O Si O Si O Si Si O O Si O Si O O O O O Si O O Si O Si Si O O Si O O O O Si Si O O O Si O Si O O O O O O O O Si O Si Si O O O O O Hf O O Hf Hf Hf O O Hf O O O O O Hf O O Hf Hf Hf Hf O O O O O Hf O Hf O O O Hf O O O O O O O Hf Hf Hf Hf Hf O Hf Hf O O O O O O Hf O O Hf O O O Hf O O Hf O O O Mo O Na O Na Na O O O Na O Na O O O Mo Na", "tags": "10101110010010010110101010010010010000111011101000000100111001110110001011212111111121122221121212111121122121122222111111212111111121111221111111111111111111111", "positions_angstrom": [[3.889, 1.366, 9.868], [4.858, 1.587, 7.511], [4.86, 6.715, 9.384], [4.294, 5.002, 6.589], [0.435, 2.532, 11.303], [3.333, 1.896, 11.322], [5.394, 7.65, 14.934], [9.667, 4.363, 5.994], [8.791, 8.791, 8.137], [3.846, 1.252, 12.666], [9.619, 6.216, 7.657], [8.195, 3.984, 6.614], [3.795, 5.719, 10.074], [8.882, 0.385, 5.042], [7.023, 5.058, 6.258], [10.36, 3.112, 9.881], [2.601, 3.229, 5.778], [7.373, 0.536, 11.96], [7.848, 2.545, 10.395], [2.325, 1.642, 5.879], [1.052, 5.144, 14.508], [7.65, 1.052, 5.888], [3.824, 7.862, 14.879], [9.894, 7.629, 8.393], [5.969, 7.643, 13.338], [5.708, 5.776, 6.846], [1.197, 8.036, 6.118], [10.437, 6.171, 12.235], [0.794, 8.129, 7.715], [0.125, 5.529, 6.563], [5.639, 7.516, 10.574], [8.999, 10.402, 8.143], [2.305, 1.253, 7.482], [2.614, 5.594, 12.445], [0.942, 1.291, 5.136], [7.701, 0.554, 7.44], [5.988, 5.991, 8.434], [3.509, 1.893, 8.388], [0.768, -0.061, 13.77], [7.879, 6.901, 11.855], [3.85, 5.063, 11.538], [0.524, 9.231, 5.265], [6.24, 6.887, 11.974], [7.42, 0.439, 13.634], [8.38, 3.893, 12.775], [8.339, 3.732, 8.211], [1.053, 5.176, 12.928], [3.242, 3.494, 8.398], [4.696, 9.592, 6.954], [5.389, 7.23, 6.184], [7.774, 2.646, 5.835], [4.857, 0.524, 6.253], [4.173, 8.086, 6.862], [8.721, 5.093, 10.356], [3.883, 7.493, 8.356], [3.593, 0.827, 5.27], [8.841, 3.651, 9.707], [5.956, 0.543, 14.199], [9.259, 6.391, 11.137], [1.544, 5.079, 7.223], [6.196, 0.616, 5.355], [9.796, 1.527, 11.867], [1.758, 1.692, 11.042], [9.89, 7.384, 10.003], [0.556, 6.672, 5.497], [9.025, 0.312, 9.702], [0.806, 3.715, 12.293], [10.387, 0.167, 5.622], [2.803, 8.039, 6.001], [2.924, 4.26, 6.993], [8.491, 1.147, 10.982], [10.269, 0.291, 7.233], [4.766, 9.163, 20.799], [8.286, 0.42, 21.169], [5.856, 3.903, 22.217], [8.274, 1.734, 14.236], [1.581, 5.649, 23.194], [4.813, 5.662, 20.745], [8.022, 5.393, 14.941], [1.725, 5.546, 19.299], [6.652, 2.268, 17.544], [3.18, 0.289, 17.399], [3.015, 0.735, 19.37], [7.227, 9.116, 19.533], [9.266, 0.401, 22.971], [7.532, 5.601, 19.758], [0.334, 4.073, 19.827], [5.854, 0.403, 22.224], [8.052, 2.15, 23.318], [2.91, 7.401, 23.155], [6.744, 5.655, 21.598], [1.876, 9.332, 17.671], [6.025, 3.384, 14.111], [1.581, 9.147, 23.197], [3.82, 7.401, 21.288], [6.744, 2.152, 21.599], [1.355, 2.178, 19.431], [8.05, 5.645, 23.314], [0.219, 6.967, 19.527], [4.671, 9.48, 17.696], [2.797, 7.318, 19.392], [0.116, 2.421, 15.038], [9.268, 3.901, 22.958], [6.057, 4.18, 17.855], [1.482, 3.624, 15.974], [2.906, 0.399, 23.144], [-0.171, 2.143, 22.255], [8.298, 7.503, 21.215], [6.744, 9.153, 21.602], [8.284, 3.775, 21.247], [2.352, 5.647, 21.339], [8.05, 9.147, 23.324], [-0.172, 5.648, 22.258], [-0.172, 9.147, 22.267], [5.854, 7.403, 22.225], [0.541, 3.896, 24.031], [3.86, 3.903, 21.332], [3.83, 0.422, 21.288], [6.558, 9.206, 17.541], [8.918, 3.894, 19.319], [4.339, 1.692, 14.691], [1.923, 5.11, 17.28], [9.266, 7.401, 22.967], [8.712, 7.258, 19.211], [2.908, 3.903, 23.143], [7.867, 3.269, 16.303], [9.77, 2.162, 18.613], [2.259, 9.132, 21.266], [7.457, 7.357, 17.564], [2.889, 3.833, 19.511], [7.2, 5.453, 16.902], [7.324, 2.233, 19.465], [0.541, 0.401, 24.04], [8.95, 0.371, 19.225], [3.847, 3.464, 11.402], [5.633, 6.223, 15.723], [2.298, 2.149, 21.343], [1.58, 2.148, 23.192], [0.54, 7.395, 24.039], [7.598, 0.418, 17.497], [1.158, 8.899, 19.431], [4.915, 1.734, 16.768], [1.924, 2.19, 17.43], [4.835, 2.153, 20.781], [7.746, 3.682, 14.361], [6.419, 8.714, 15.581], [3.236, 7.598, 17.118], [5.378, 5.447, 12.08], [6.188, 3.161, 11.785], [8.372, 7.735, 14.488], [9.045, 5.323, 17.874], [0.436, 0.346, 19.869], [3.101, 0.428, 15.361], [2.77, 9.437, 13.761], [3.212, 3.373, 15.103], [3.481, 5.627, 14.767], [10.174, -0.02, 16.278], [8.584, 9.893, 14.025], [9.662, 9.046, 18.72], [10.062, 0.674, 14.746], [3.931, 3.781, 17.596]]}, "run_times": ["melt and quench of 2 cells with the learned potential PET-MAD, 64 runs (161 atoms): 1,928 to 7,036 s each on 4 vCPUs (AMD EPYC, Intel Xeon).", "r²SCAN relaxation, 127 runs (161 atoms): 103 to 718 s each on 16 vCPUs (AMD EPYC, Intel Xeon).", "HSE06 single point, 4 runs (161 atoms): 745 to 790 s each on 16 vCPUs (AMD EPYC, Intel Xeon)."]}